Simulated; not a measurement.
{"formula": "BaAgPuSe3", "space_group": "Cmcm", "property": "band gap", "method": {"name": "HSE06, without phonons or spin–orbit coupling", "program": "dft", "known_error": "We have no test on such magnets, and in our tests on four magnetic dioxides of actinides HSE06 missed the measured gap by 0.3 eV on average."}, "notes": ["The least direct gap is taken within one spin.", "Spin–orbit coupling, which is left out, splits a partly filled f shell, and may change this gap markedly.", "Coordinates of k are in the reciprocal axes of the conventional cell.", "The remaining notes are on the crystal's structure and ground state.", "A partly filled 5f shell has several states in r²SCAN, and a calculation can end in one that is up to 0.1 eV per atom above the lowest, with another gap and another ranking of the magnetic orders.", "r²SCAN puts the filled 5f levels of plutonium too high and the empty ones too low, so the real gap may be much wider than r²SCAN's.", "r²SCAN+rVV10 can choose the wrong magnetic order, or give one to a crystal that really has none."], "caution": "The crystal's structure or ground state is in some doubt; see the notes after the results.", "values": {"band_gap_eV": 1.48, "gap_type": "indirect", "valence_top_at": "Γ", "conduction_bottom_at": "zone-boundary point k = (0, 1, 0)", "least_direct_gap_eV": 1.76, "least_direct_gap_at": "zone-boundary point k = (0, 1, 0)", "band_gap_with_spin_orbit_eV": null}, "structure": {"cell": {"a": 4.307, "b": 14.157, "c": 10.794}, "sites": [["Ag", "4c", 0, 0.4698, 0.25], ["Ba", "4c", 0, 0.7502, 0.25], ["Pu", "4a", 0, 0, 0], ["Se", "4c", 0, 0.0805, 0.25], ["Se", "8f", 0, 0.3618, 0.053]], "relaxed_in": "r²SCAN+rVV10", "starting_structure": "a calculated one from the Alexandria database"}, "ground_state": {"method": "r²SCAN+rVV10", "program": "dft", "energy_above_hull_meV_per_atom": 0, "band_gap_eV": 0.42, "band_gap_with_spin_orbit_eV": 0.46, "magnetic_order": "ferromagnetic", "kind_of_order_is_decided_in_this_method": false}, "notes_on_the_results": {"notes": ["Both edges belong to the majority spin.", "HSE06 with spin–orbit coupling isn't set up here for magnets. The change that the coupling makes in r²SCAN+rVV10 would leave a gap of 1.52 eV, but what it does to this partly filled shell there needn't hold in HSE06.", "The remaining notes are on the crystal's structure and ground state.", "The ground state's moments on plutonium are the spins alone, without the orbital moments that spin–orbit coupling brings. The real moments on plutonium, and their order, may be quite different, or they may vanish.", "The magnetic order is undecided, since the lowest states are too close to rank with confidence.", "The gap depends on the order: in r²SCAN+rVV10 and on the same k-points, another state, with opposed spins and no net moment, has a gap that is 0.08 eV wider."]}, "run_times": {"this_property": ["HSE06 single point with band energies, 2 runs (12 atoms, 24 k-points, bands at 6 k-points, spin-polarised): 6.9 to 13 min each on 16 vCPUs (Intel Xeon).", "PBEsol+U single point, 2 runs (12 atoms, 10 k-points, spin-polarised): 11 to 36 s each on 4 vCPUs (Intel Xeon).", "PBEsol+U search for the lowest filling of the orbitals (12 atoms, 10 k-points, spin-polarised, light settings): 98 s on 4 vCPUs (Intel Xeon).", "Together these used 5.4 vCPU-hours."]}}